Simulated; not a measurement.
{"property": "capture of carriers at a defect's level", "host": "β-Ga₂O₃", "formula": "Ga2O3", "space_group": "C2/m", "defect": "C on a site of O next to Zr on a site of Ga", "symbol": "C_O–Zr_Ga", "level": "(+2/+1)", "lies_on": "site 2 of Ga's 2 kinds (6 O at a mean 2.00 Å in the crystal) and site 3 of O's 3 kinds (3 Ga at a mean 1.87 Å in the crystal)", "method": "Every value is calculated by DFT, and not measured, in our plane-wave PAW DFT code. Each is under its method's name: the screened hybrid HSE06; DD-r²SCAN, which is r²SCAN with a share of 1/ε∞ = 0.265 of unscreened exact exchange; the middle-range hybrid HISS; or plain r²SCAN, whose gap is too narrow. The cell has 170 sites, on r²SCAN's lattice, with one mean-value k-point and smooth cutoffs centred on 510 eV (HSE06 and HISS) and 540 eV (DD-r²SCAN and r²SCAN). Each charge's start came from a search of many sites, shapes and spins in r²SCAN and HSE06, on an earlier build. HSE06 relaxed those starts. To find two states that a downhill path joins, one charge's structure is then given the other charge and relaxed. Each method relaxed both states at those spins, and followed each along the line through the minima, with closed shells kept unpolarised. Lower electronic states were searched for at both minima's structures, and not at the other points. The points take a looser SCF tolerance than the default, which moved a test's energy by under 0.2 meV. Where the carrier leaves its orbital on the defect, the difference of the two curves is extended as a straight line. Levels have Kumagai and Oba's correction (Phys. Rev. B 89, 195205), and count from that method's own band edges. The ions beyond the cell are added, as a second vibration that a point charge displaces, to the relaxation energies, Huang–Rhys factors, light, barriers and cross-sections. Cross-sections follow Alkauskas, Yan and Van de Walle (Phys. Rev. B 90, 075202), on each method's anharmonic curves. All take HSE06's electron–phonon coupling with the bands within 26 meV of the edge, uncorrected for the cell's charge, and a point charge's Sommerfeld factor at HSE06's harmonic mean mass. That analysis is by our own code. There is no spin–orbit coupling, dispersion term, vibrational entropy or narrowing of the gap by vibrations.", "lab_check": {"result": "This kind missed most of the marks that were set before it was compared with measurements. Only its levels passed. The figures are HSE06's, mostly for Si, Ge and GaN, and no gate oxide or silicon nitride was checked.", "levels": "Passed in HSE06 and DD-r²SCAN, and missed in the other two. 55 of 57 were found, and missed by 0.13 eV on average (10% of the gap), and by up to 0.67. DD-r²SCAN's missed by 0.13, HISS's by 0.18 and r²SCAN's by 0.28. Differences within a host missed by 0.14 eV, which is 90% of their mean size, though those over 0.2 eV had the right sign in 93% of pairs. The only three in oxides (Ga₂O₃ and ZnO) were all about 0.4 eV too shallow (34 to 71% of their depth). HSE06's gaps of GaN and AlN are 8% too narrow, and the other hybrids' 5 to 16% too wide. Oxides' gaps may be further off.", "relaxation_energies": "Missed. 20 were too large by 0.17 eV on average (53% of the measured mean), as an offset and not a factor, and the other hybrids' were larger still. In GaN about 0.07 eV of that comes from how the measured ones are defined. Changes within a host were good to 28%, and those over 0.1 eV had the right sign in 96% of pairs. Ten phonon energies were 37% too low, largely as they leave out the ions beyond the cell.", "light": "Missed. All 16 energies were too low, by 0.45 eV on average (17%; DD-r²SCAN's missed by 12% and HISS's by 11%) and by up to 1.3 in ZnO, though changes over 0.2 eV within a host all had the right sign. Ten widths in GaN were within 11% on average, but their order was unreliable.", "cross_sections": "Missed badly. 30 of 44 got a value. The 16 that release under three times their relaxation energy were off by a median factor of 10, and by up to 10⁵. The other 14 were off by a median factor of about 6,000, and by up to 10¹⁰ or more, nearly all too low, as were all 7 at attractive centres.", "barriers": "Missed. The cross-sections' own had a value for only 11, which missed by 0.02 eV on average, or as much as their size. Of the 16 classical barriers on the curves, 8 were under 0.1 eV, and the rest were 0.12 to 2.3 eV. So a high barrier or a small cross-section here doesn't show that the real capture is slow."}, "known_error": "A random sample, of 69 levels of 25 defects, was repeated in HSE06 in a cell about twice as large, at one k-point. In gaps over 2 eV the levels moved by 0.3% of the gap on average, the relaxation energies by 1.5% of their mean and the barriers by 5% of theirs. In narrower gaps those were 1.3%, 7% and 27%, the last mostly in a few cases. Cross-sections typically moved under twofold, but at worst by over 10⁵ (in Ge). By the later, fuller set of those repeats, about one in nine distances between the minima, and one in seven Huang–Rhys factors, moved by 10% or more. Searching 26 crossings in all coordinates changed their barriers by about 20% of their mean, and lowered 5 by over 0.1 eV. In a small cell, VASP's HSE06 repeated 172 sums of the two relaxation energies to 0.3% of their mean in the wider gaps, and to 0.5% in the narrower. In one more it ended in another electronic state, and was 55% higher. A barrier that rests on an extended curve is rough. Searching 61 defects again, with three times the random moves, found a lower state at 7 of their 183 stable charges (4%).", "definitions": "Q is the mass-weighted distance along the straight line from the higher charge's minimum (x = 0) to the lower's (x = 1). A charge's relaxation energy is its energy at the other's structure above its own minimum. Its phonon energy is from the cell's curvature along Q about that minimum, and its Huang–Rhys factor counts the phonons in its relaxation. A barrier on the curves is the least classical energy at which the two states meet, with the carrier at its band's edge. Tunnelling or a crossing off the line can make a real activation energy far lower, and a repulsive centre's field adds to it. Marcus's is (released − λ)²/4λ, for the mean relaxation energy λ, where the two are within twofold. A capture is inverted if it releases more than the final charge's relaxation energy. Light's energies are vertical ones, between the level and that band's edge. They're given where they lie in the gap and both charges keep the carrier on the defect, and don't show that it glows. A width is at half height, for a Gaussian. It takes one vibration along the line for all those in the cell, and so is narrower than they would give wherever soft and stiff ones both take part. A cross-section is for direct capture by many phonons alone, into one final structure, and is the coefficient over √(3kT/m), with the density-of-states mass. It leaves out capture through excited or hydrogen-like states, other vibrations, Auger capture and light, so a real one can be far larger. The carrier is taken to be in its band, though many oxides trap holes by themselves. A host's atom between the sites, with an empty site beside it, has sometimes just swung aside by about 1 Å, with its bonds whole. A small v is a vacancy.", "notes_with_values_in_HSE06_unless_they_name_another_method": ["In this host HSE06 traps a hole with no defect, about 0.24 eV from its band's edge. So a defect binds one only by as much as its level is deeper than that.", "Some of these results are doubtful; see the notes after them."], "band_gap_eV": {"HSE06": 4.21, "DD-r²SCAN": 5.54, "HISS": 5.39, "r²SCAN": 3.02}, "level_above_valence_band_eV": {"HSE06": 1.69, "DD-r²SCAN": 2.48, "HISS": 2.38, "r²SCAN": 0.88}, "distance_between_the_minima_u½Å": {"HSE06": 1.95, "DD-r²SCAN": 1.97, "HISS": 2.0, "r²SCAN": 1.87}, "longest_move_of_an_atom_Å": {"HSE06": 0.14, "DD-r²SCAN": 0.15, "HISS": 0.15, "r²SCAN": 0.15}, "part_of_each_relaxation_energy_from_ions_beyond_the_cell_eV": 0.3, "states": [{"charge": 2, "net_spin_μB": 1, "structure_in_HSE06": "One C lies 0.79 Å from a 3-fold site of O, with 1 O at 1.42 Å, 2 Ga at 2.00 Å and 1 Zr at 2.33 Å. One Zr lies on a 6-fold site of Ga, with 5 O at 1.99 to 2.22 Å and 1 C at 2.33 Å. Those two atoms are 2.33 Å apart.", "relaxation_energy_eV": {"HSE06": 1.11, "DD-r²SCAN": 1.19, "HISS": 1.22, "r²SCAN": 1.02}, "phonon_energy_meV": {"HSE06": 42, "DD-r²SCAN": 44, "HISS": 44, "r²SCAN": 42}, "Huang_Rhys_factor": {"HSE06": 23.0, "DD-r²SCAN": 24.0, "HISS": 25.0, "r²SCAN": 21.0}}, {"charge": 1, "net_spin_μB": 0, "structure_in_HSE06": "One C lies 0.69 Å from a 3-fold site of O, with 1 O at 1.54 Å, 2 Ga at 1.96 Å and 1 Zr at 2.15 Å. One Zr lies on a 6-fold site of Ga, with 5 O at 2.02 to 2.25 Å and 1 C at 2.15 Å. Those two atoms are 2.15 Å apart.", "relaxation_energy_eV": {"HSE06": 1.18, "DD-r²SCAN": 1.25, "HISS": 1.28, "r²SCAN": 1.1}, "phonon_energy_meV": {"HSE06": 45, "DD-r²SCAN": 46, "HISS": 46, "r²SCAN": 45}, "Huang_Rhys_factor": {"HSE06": 23.0, "DD-r²SCAN": 24.0, "HISS": 25.0, "r²SCAN": 22.0}}], "electron_capture": {"reaction": "C_O–Zr_Ga(+2) + e⁻ → C_O–Zr_Ga(+1)", "centre": "attractive", "energy_released_eV": {"HSE06": 2.52, "DD-r²SCAN": 3.06, "HISS": 3.01, "r²SCAN": 2.14}, "Marcus's_barrier_eV": {"HSE06": 0.41, "DD-r²SCAN": 0.7, "HISS": 0.62, "r²SCAN": 0.27}, "emitted_light_eV": {"HSE06": 1.34, "DD-r²SCAN": 1.81, "HISS": 1.73, "r²SCAN": 1.04}, "its_width_at_0_K_eV": {"HSE06": 0.59, "DD-r²SCAN": 0.61, "HISS": 0.62, "r²SCAN": 0.58}, "absorbed_light_that_frees_the_carrier_eV": {"HSE06": 3.63, "DD-r²SCAN": 4.25, "HISS": 4.23}, "doubts_on_the_cross_section": "An attractive centre often captures much faster through its hydrogen-like states.", "direct_multiphonon_cross_section_at_300_K_cm²": {"HSE06": 2.5e-17, "DD-r²SCAN": 9.2e-20, "HISS": 3.5e-19, "r²SCAN": 4.5e-16}, "its_range_among_the_hybrids_in_decades": 2.4, "in_HSE06": {"coupling_eV_per_u½Å": 0.039, "coupling_taken_at": "C_O–Zr_Ga(+1)", "Sommerfeld_factor_at_300_K": 15.0, "coefficient_at_300_K_cm³_per_s": 5.6e-10, "cross_section_cm²": {"150 K": 1.1e-17, "450 K": 7.8e-17}, "its_activation_energy_near_300_K_eV": 0.06}}, "hole_capture": {"reaction": "C_O–Zr_Ga(+1) + h⁺ → C_O–Zr_Ga(+2)", "centre": "repulsive", "energy_released_eV": {"HSE06": 1.69, "DD-r²SCAN": 2.48, "HISS": 2.38, "r²SCAN": 0.88}, "barrier_on_the_curves_eV": {"HSE06": 0.09, "r²SCAN": 0.01}, "Marcus's_barrier_eV": {"HSE06": 0.06, "DD-r²SCAN": 0.33, "HISS": 0.25, "r²SCAN": 0.01}, "emitted_light_eV": {"HSE06": 0.58, "DD-r²SCAN": 1.29, "HISS": 1.16}, "its_width_at_0_K_eV": {"DD-r²SCAN": 0.58, "HISS": 0.59}, "absorbed_light_that_frees_the_carrier_eV": {"HSE06": 2.87, "DD-r²SCAN": 3.73, "HISS": 3.66, "r²SCAN": 1.99}, "doubts_on_the_cross_section": "A point charge overstates the repulsion of so heavy or weakly screened a carrier.", "direct_multiphonon_cross_section_at_300_K_cm²": {"HSE06": 9e-21, "DD-r²SCAN": 1.2e-23, "HISS": 7.1e-23, "r²SCAN": 4.6e-20}, "its_range_among_the_hybrids_in_decades": 2.9, "in_HSE06": {"coupling_eV_per_u½Å": 0.016, "coupling_taken_at": "C_O–Zr_Ga(+2)", "Sommerfeld_factor_at_300_K": 1.4e-05, "coefficient_at_300_K_cm³_per_s": 5.5e-14, "cross_section_cm²": {"150 K": 2.2e-22, "450 K": 6.1e-20}, "its_activation_energy_near_300_K_eV": 0.13}}, "agreement_between_methods": {"the_level_lies": {"in the gap's lower half": "HSE06, DD-r²SCAN, HISS and r²SCAN"}, "the_lower_barrier_on_the_curves_is": {"the hole's": "HSE06, DD-r²SCAN, HISS and r²SCAN"}, "the_electron's_capture_is": {"inverted": "HSE06, DD-r²SCAN, HISS and r²SCAN"}, "the_hole's_capture_is": {"inverted": "HSE06, DD-r²SCAN and HISS", "not inverted": "r²SCAN"}, "range_of_λ_among_the_hybrids_as_percent_of_its_mean": 8}, "atoms_in_HSE06": {"orbital_that_takes_the_carrier": "By Löwdin's projections at x = 0.5 and one k-point, which can make like atoms differ, it has 52% on C1 (mostly p), 17% on Zr1 (mostly d) and 6% on O1 (mostly p), and 1% on the half of the atoms that is furthest from the defect.", "bonds_and_near_distances_that_change_most_Å_from_+2_to_+1": ["C1–Zr1 2.333 → 2.155", "Ga3–O1 2.333 → 2.191", "O1–C1 1.417 → 1.537", "O4–Zr1 2.017 → 2.092", "O4–Ga5 2.195 → 2.138", "O4–Ga4 2.173 → 2.119"], "columns": "atom | place at x = 0, in Å from the defect's middle | move to x = 1, in Å | moments at x = 0 and 1, in μB | Bader charges likewise", "nearest_atoms": ["C1 | -1.13 0.00 0.28 | 0.12 0.00 -0.08 | 0.50 0.00 | -0.44 -0.87", "Zr1 | 1.13 0.00 -0.28 | -0.05 0.00 -0.02 | 0.15 0.00 | 2.64 2.58", "O1 | -1.29 0.01 1.69 | -0.06 0.00 0.02 | 0.10 0.00 | -1.24 -1.21", "O2 | 1.33 -1.65 -1.38 | 0.04 -0.03 -0.01 | 0.00 0.00 | -1.34 -1.35", "O3 | 1.32 1.65 -1.38 | 0.05 0.03 -0.01 | 0.00 0.00 | -1.34 -1.35", "Ga1 | -1.90 1.59 -0.66 | 0.01 -0.07 -0.01 | 0.04 0.00 | 1.82 1.78", "Ga2 | -1.89 -1.59 -0.67 | 0.00 0.08 0.00 | 0.04 0.00 | 1.82 1.78", "O4 | 3.00 -0.01 0.49 | 0.00 0.00 0.06 | 0.02 0.00 | -1.34 -1.36", "O5 | 0.92 -1.56 1.27 | 0.02 -0.03 0.01 | 0.01 0.00 | -1.36 -1.35", "O6 | 0.91 1.56 1.27 | 0.02 0.03 0.01 | 0.01 0.00 | -1.36 -1.35", "Ga3 | -3.61 0.01 1.91 | 0.08 0.00 -0.03 | 0.01 0.00 | 2.03 2.03", "Ga4 | 2.79 -1.57 1.99 | -0.01 0.02 0.00 | 0.00 0.00 | 2.05 2.05", "Ga5 | 2.77 1.57 2.00 | -0.01 -0.02 0.00 | 0.00 0.00 | 2.05 2.05"]}, "curves_in_HSE06": {"columns": "x | Q in u½Å | the cell's energy in eV above its own minimum, of C_O–Zr_Ga(+2) | of C_O–Zr_Ga(+1). Brackets mark a point that the curve leaves out, as one charge's electrons are changing their state there or before it, and a dash one that wasn't obtained.", "points": ["-1.80 | -3.53 | 2.586 | (5.717)", "-1.31 | -2.57 | 1.394 | (4.343)", "-0.86 | -1.67 | 0.598 | 2.946", "-0.41 | -0.81 | 0.140 | 1.742", "0.00 | 0.00 | 0.000 | 0.885", "0.25 | 0.49 | 0.051 | 0.502", "0.50 | 0.98 | 0.204 | 0.225", "0.75 | 1.46 | 0.459 | 0.057", "1.00 | 1.95 | 0.814 | 0.000", "1.39 | 2.72 | 1.570 | 0.144", "1.80 | 3.51 | (2.563) | 0.607", "2.21 | 4.31 | – | 1.410", "2.62 | 5.12 | – | 2.613"]}, "host_crystal": {"primitive_cell_Å": ["0.0000 3.0398 0.0000", "-1.3888 0.0000 5.6410", "6.1283 -1.5199 0.0022"], "supercell_matrix": [[-2, -2, -1], [-4, 1, 0], [1, -1, -2]], "nearest_image_Å": 12.6, "means_over_directions_in_r²SCAN": {"optical_permittivity": 3.78, "static_permittivity": 11.0, "mean_longitudinal_optical_phonon_meV": 80}, "masses_of_one_band_and_valley_in_HSE06": {"electron": {"density_of_states": 0.27, "harmonic_mean": 0.27}, "hole": {"density_of_states": 3.7, "harmonic_mean": 3.6}}}, "notes_on_the_results": {"notes_with_values_in_HSE06_unless_they_name_another_method": ["This C_O–Zr_Ga(+2) lies 0.26 eV above the lowest that was found at that charge, which lies on site 1 of O's 3 kinds (3 Ga at a mean 1.91 Å in the crystal) and site 2 of Ga's 2 kinds (6 O at a mean 2.00 Å in the crystal). The level between the two charges' lowest states, which needs a change of site, is at 1.95 eV from the valence band's edge.", "C_O–Zr_Ga(+2) is never the lowest charge (a negative U), by at least 0.12 eV: +4 and +1 are equal at 2.06 eV from the valence band's edge, though their lowest states and its own aren't all on one kind of site.", "In the search for starts this pair at +2 and +1 lay above its separated parts at every Fermi level, so there it isn't bound, and would last only while they can't move."]}, "run_times": ["HSE06 relaxation and search for lower electronic states in our DFT code, 4 runs (170 atoms): 24 to 35 s each on one H100.", "HSE06 in our DFT code: both charges' relaxations, the points of both curves, and the searches for lower electronic states (170 atoms): 247 s on one H100.", "HSE06 relaxation of the perfect supercell, and band edges in the primitive cell, in our DFT code (170 atoms): 19 s on one H200.", "HSE06 electron–phonon couplings with the band edges in our DFT code (170 atoms): 166 s on one H100.", "DD-r²SCAN in our DFT code: both charges' relaxations, the points of both curves, and the searches for lower electronic states (170 atoms): 276 s on one H100.", "DD-r²SCAN relaxation of the perfect supercell, and band edges in the primitive cell, in our DFT code (170 atoms): 17 s on one H200.", "HISS in our DFT code: both charges' relaxations, the points of both curves, and the searches for lower electronic states (170 atoms): 332 s on one H100.", "HISS relaxation of the perfect supercell, and band edges in the primitive cell, in our DFT code (170 atoms): 51 s on one H200.", "r²SCAN in our DFT code: both charges' relaxations, the points of both curves, and the searches for lower electronic states (170 atoms): 891 s on 32 vCPUs (Intel Xeon 6975P-C).", "r²SCAN relaxation of the perfect supercell, and band edges in the primitive cell, in our DFT code (170 atoms): 20 s on 32 vCPUs (AMD EPYC)."]}